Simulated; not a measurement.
{"formula": "NdScO3", "space_group": "Pnma", "property": "the electronic and static permittivities, Born charges and optical vibrations at Γ", "method": {"name": "the dielectric response, starting from the crystal as relaxed in HSEsol", "program": "our DFT code", "run_in": "HSEsol", "by_quantity": ["birefringence: HSEsol, of the electrons alone, at long wavelengths; in size", "refractive index: HSEsol, of the electrons alone, at long wavelengths"], "in_general": "Perturbation theory gives the electronic permittivity and, except in most magnets, the Born charges. Where it can't take the ground state's functional, another stands in. Harmonic vibrations give the ions' part. Against measurements, r²SCAN's electronic permittivity was typically 5% off (HSE06's 2%), at worst 31% high or 66% low, and the top frequency 3%. Across 120 crystals, r²SCAN's static permittivity was typically 4% off below 20, and 21% above. Our DFT code gives the electrons' response and force constants. A repeat uses VASP. Our own scripts take slopes where runs give only forces or Berry phases, impose symmetry and sum rules, find the modes, and apply Gonze and Lee's formulas.", "caveats": ["Our DFT code calculated the response to a field and the vibrations at Γ by perturbation theory in HSEsol, for the relaxed crystal. The force constants come from a coarser k-mesh than usual, and are corrected by the change that r²SCAN shows between the two. The field's k-mesh was a little too coarse. So the response is corrected by two thirds of the change that r²SCAN shows from that mesh to a converged one, since HSE06's electronic permittivity changed by about that share in our tests.", "Our PAW files hold the 4f electrons of Nd in the core, as those of a trivalent ion, so its 4f moments and levels are left out unless a method treats that shell by name."]}, "values": {"electronic_permittivity": 4.28, "static_permittivity": 21.8, "refractive_index": 2.07, "birefringence": 0.049, "lowest_optical_vibration_at_Γ_in_cm⁻¹": 93, "highest_vibration_at_Γ_without_the_longitudinal_shift_in_cm⁻¹": 690, "highest_vibration_at_Γ_with_the_longitudinal_shift_in_cm⁻¹": 690}, "structure": {"cell": {"a": 5.748, "b": 7.94, "c": 5.528}, "sites": [["Nd", "4c", 0.0567, 0.25, 0.4841], ["Sc", "4a", 0, 0, 0], ["O", "4c", 0.4597, 0.25, 0.6083], ["O", "8d", 0.2006, 0.5574, 0.6995]], "relaxed_in": "HSEsol", "starting_structure": "a measured one from the Crystallography Open Database"}, "notes_on_the_results": {"notes": ["Our DFT code calculated the response to a field and the vibrations at Γ by perturbation theory in HSEsol, for the relaxed crystal. The force constants come from a coarser k-mesh than usual, and are corrected by the change that r²SCAN shows between the two. The field's k-mesh was a little too coarse. So the response is corrected by two thirds of the change that r²SCAN shows from that mesh to a converged one, since HSE06's electronic permittivity changed by about that share in our tests. Uncorrected, its mean is 4.27.", "Electronic permittivity ε∞, with the ions held: 4.32 along a, 4.16 along b and 4.37 along c, with a mean of 4.28. Well below the gap and above the vibrations, the mean gives a refractive index of 2.070, and the birefringence is 0.049.", "Born charges in e, as means over directions: Nd +3.94, Sc +3.89, O1 −2.63 (principal values −3.05, −2.85 and −1.99), O2 −2.60 (principal values −3.20, −2.44 and −2.17).", "Static permittivity, with the ions free and the cell held: 19.8 along a, 22.5 along b and 23.1 along c, with a mean of 21.8. Of the 17.5 that the ions add to the mean, 3.38 comes from the vibration at 152 cm⁻¹ (kinetic energy 65% O, 22% Nd and 13% Sc), 3.29 from that at 176 cm⁻¹ (55% O, 30% Nd and 15% Sc) and 1.79 from that at 205 cm⁻¹ (39% O, 36% Nd and 25% Sc). The lowest vibration that adds 0.1 or more is at 110 cm⁻¹ (82% Nd and 13% Sc), and adds 0.19. The polar vibrations' mean frequency, weighted by what each adds and taken over inverse squares, is 211 cm⁻¹.", "Optical vibrations at Γ, without the longitudinal shift, run from 93 to 690 cm⁻¹, and number 57. The lowest one's kinetic energy is 81% Nd and 14% O, and the highest one's 100% O. With the field that a long polar wave brings, the polar vibrations reach 686 cm⁻¹ at most, so the highest frequency is still the 690 of one that isn't polar."]}, "run_times": {"this_calculation": ["Our DFT code, HSEsol DFPT Γ-point phonons with their ground state (20 atoms, 3×3×3 k-mesh): 16 min on 16 vCPUs (AMD EPYC).", "Our DFT code, r²SCAN DFPT Γ-point phonons with their ground state, 2 runs (20 atoms): 98 s (3×3×3 k-mesh) and 3.4 min (36 k-points) on 16 vCPUs.", "Our DFT code, HSEsol single point (20 atoms, 18 k-points): 32 s on 16 vCPUs (AMD EPYC).", "Our DFT code, HSEsol DFPT permittivity and Born charges with their ground state (20 atoms, 18 k-points): 7.1 min on 16 vCPUs (Intel Xeon).", "Our DFT code, r²SCAN DFPT permittivity and Born charges with their ground state, 2 runs (20 atoms): 27 s (18 k-points) and 69 s (36 k-points, 144-point k-mesh for the field's response in a reduced basis) on 16 vCPUs (AMD EPYC).", "Together these used 8.2 vCPU-hours."]}}